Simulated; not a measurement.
{"formula": "FeAuZn6", "space_group": "P4/mmm", "property": "magnetocrystalline anisotropy and orbital moments", "method": {"name": "r²SCAN with spin–orbit coupling, in the projected form, by second variation, summed by tetrahedra", "program": "dft", "known_error": "On 20 ferromagnetic metals in our tests, given their measured structures and orders, it had the measured easy direction for 16 and the anisotropy constant within a factor of two for 10, but another order can reverse its sign. r²SCAN has no unique form for spins that can tilt. On 60 random magnets with small cells, in the DFT code but with smearing, older PAW data and coarser k-meshes, the spin–orbit part in its multicollinear form, which we trust less, differed from the projected form's by a median of 21%, and had the other sign for 6. In the projected form, second variation came within 10% of self-consistent runs for 56 of the 58 of those that had both."}, "notes": ["With so heavy an element, second variation can be a third off a self-consistent result.", "The anisotropy is for 0 K, and includes the dipolar energy. We haven't tested the orbital moments against measurements.", "An element's sites are numbered as they come in the structure.", "The remaining notes are on the crystal's structure and ground state.", "r²SCAN puts the magnetic metals Cr, Fe and Co too low in energy beside many of their compounds, so one that has been made can seem unstable, most of all where that element is among its competing phases.", "r²SCAN can give a metal moments that are too large, or that the real one lacks, and can choose the wrong order."], "values": {"anisotropy_constant_MJ_per_m3": -0.29, "anisotropy_energy_meV_per_magnetic_atom": -0.2, "easy_plane_at_right_angles_to": "c", "direction_is_clear_of_the_k_point_error": true, "orbital_moments_μB": {"spins along c": {"Fe": 0.05, "Zn1": -0.002}, "spins along a": {"Fe": 0.056, "Zn1": 0.0}}}, "structure": {"cell": {"a": 3.874, "c": 7.466}, "sites": [["Fe", "1a", 0, 0, 0], ["Au", "1b", 0, 0, 0.5], ["Zn", "1c", 0.5, 0.5, 0], ["Zn", "1d", 0.5, 0.5, 0.5], ["Zn", "4i", 0, 0.5, 0.2385]], "relaxed_in": "r²SCAN", "starting_structure": "a guess, made by putting other elements into a known structure and scaling its cell"}, "ground_state": {"method": "r²SCAN", "program": "dft", "energy_above_hull_meV_per_atom": 46, "magnetic_order": "antiferromagnetic"}, "notes_on_the_results": {"notes": ["In the calculated order, spins are parallel out to 5.48 Å, and opposed in all of the Fe–Fe pairs at 7.47 Å and in none at 7.75 Å. The real crystal's pattern can be another.", "Spin–orbit coupling is added to the collinear state by second variation. In r²SCAN the spin moments within atomic spheres are Fe ±2.61, Zn1 ±0.04 μB.", "The spins lie in the plane at right angles to c. Along c they cost 0.201 meV per magnetic atom more, so K = −0.288 MJ/m³, to within about 0.057 from the k-points and how they are summed.", "In meV per magnetic atom, the energy along a less that along c is made of −0.245 from spin–orbit coupling in second variation with smearing, +0.080 from removing the smearing and −0.036 from the dipolar fields between the atoms (without a sample's shape). Half the change in each element's spin–orbit energy is Fe −0.194, Au −0.040, Zn −0.015. That splits what two elements cause together equally between them, and would add up to the first part if second order were exact.", "Orbital moments are means over a site's atoms, projected on orthogonalised (Löwdin) atomic orbitals, in second variation, and positive where parallel to the atom's spin.", "The dipolar part is summed over the spin density of the run without spin–orbit coupling. It leaves out each atom's field on itself, taking an atom to be all the points that lie nearest to it.", "In its projected form, r²SCAN sees the spin density only along the direction that is being tested, so a tilt of the spins away from that direction has no exchange field.", "The finest k-mesh has 1,600 points. The directions' energies are summed on it by tetrahedra, which have no smearing but converge more slowly with the k-mesh. The density, the spin and orbital moments and the elements' shares have a Gaussian smearing of 0.1 eV. The PAW data and the cutoff, of 561 eV, are the defaults of the DFT code."]}, "run_times": {"this_property": ["r²SCAN single point (16 atoms, 200 k-points, spin-polarised): 42 s on 4 vCPUs (Intel Xeon).", "NumPy and SciPy, dipolar sum over the spin density: 10 s on 4 vCPUs (Intel Xeon).", "r²SCAN single point with force-theorem magnetic anisotropy, continued from the converged state (16 atoms, 200 k-points, 1,600-point k-mesh for the non-self-consistent bands, spin-polarised): 5.8 min on 4 vCPUs (Intel Xeon).", "Together these used 27 vCPU-minutes."]}}